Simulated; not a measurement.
{"formula": "Li2(OH)I", "space_group": "Pnma", "property": "point defect", "of": {"defect": "interstitial I"}, "method": {"name": "r²SCAN supercell at one k-point, searched from several starting structures in PBEsol, corrected for its size, and set against HSE06's band edges", "program": "VASP 6.6.1, with our DFT code for the band edges and the permittivity, and pydefect 0.10.1 for the correction"}, "notes": ["Charges from +1 to −1 were calculated, in a supercell of 80 atoms whose images lie 12.3 Å apart. There, at one mean-value k-point, away from Γ, VASP relaxed twelve defect structures with PBEsol, and then, with r²SCAN, the best at each charge that the defect held. A relaxation stops, often at its first step in the second functional, once it is predicted to gain under 4 meV more in the first or 8 meV in the second, and that gain is counted. One that runs out of steps may have up to 50 meV left. The size correction (after Kumagai and Oba) uses a static permittivity of 4.3 to 5.0 by axis.", "The remaining notes are on the crystal's structure and ground state.", "The gap in r²SCAN is typically 20 to 30% too narrow, by our tests.", "With spin–orbit coupling a gap in r²SCAN is usually too narrow, so it needn't be nearer the real one than the gap without."], "caution": "Some of these results are doubtful; see the notes after them.", "structure": {"cell": {"a": 10.335, "b": 5.556, "c": 6.664}, "sites": [["Li", "8d", 0.1095, 0.0004, 0.061], ["O", "4c", 0.4804, 0.25, 0.4177], ["H", "4c", 0.4499, 0.25, 0.2804], ["I", "4c", 0.3258, 0.25, 0.9154]], "relaxed_in": "r²SCAN", "starting_structure": "a calculated one from the Materials Project"}, "values": {"host_band_gap_eV": 5.45, "stable_charges": [1, 0, -1], "transition_levels": [{"charges": "+1/0", "above_valence_band_eV": 1.66, "below_conduction_band_eV": 3.79}, {"charges": "0/-1", "above_valence_band_eV": 1.97, "below_conduction_band_eV": 3.48}], "formation_energy_with_fermi_level_at_valence_band_top_eV": {"+1": 0.68, "0": 2.33, "-1": 4.3}, "formation_energy_with_fermi_level_in_mid_gap_eV": 1.58, "growth_for_these_energies": {"favours_the_defect": "most", "chemical_potentials_from_elements_at_0_K_eV": {"I": -1.06}, "in_equilibrium_with": ["I₂ gas at 1000 K and 1 bar"]}, "opposite_growth": {"chemical_potentials_from_elements_at_0_K_eV": {"I": -1.17}, "in_equilibrium_with": ["H₂ gas at 1000 K and 1 bar", "solid Li₂O from the Materials Project"], "adds_to_formation_energy_eV": 0.11}, "unpaired_electrons": {"+1": 0, "0": 1, "-1": 0}, "capture_of_a_carrier": {"charge_before": 0, "captures": "electron", "zero_phonon_line_eV": 3.48, "relaxation_energy_eV": 0.97, "mean_phonon_energy_meV": 36, "huang_rhys_factor": null, "classical_barrier_to_nonradiative_capture_eV": 1.61, "emission_peak_if_radiative_eV": 2.5, "emission_width_at_300_K_eV": 0.57}}, "ground_state": {"method": "r²SCAN", "program": "our DFT code", "energy_above_hull_meV_per_atom": 0, "magnetic_order": "none"}, "notes_on_the_results": {"notes": ["Aligned by the mean electrostatic potential, HSE06's valence-band top lies 0.39 eV below r²SCAN's, and its conduction-band bottom 0.08 eV above r²SCAN's, whose gap is 4.97 eV with the supercell's settings. These values leave out spin–orbit coupling, which narrows the ground state's gap by 0.24 eV. Unless it is said below, a deep level stays put while those edges move, so its depth changes by that edge's shift.", "At a charge of −1, it has 4 Li at 2.79 to 2.94 Å, 1 H at 3.07 Å and 1 O at 3.41 Å, and 2 I atoms have moved 1.0 Å away from it. At a charge of 0, with one unpaired electron and 97% of the atoms' spin on three I, it has 4 Li at 2.93 to 3.07 Å, 2 H at 3.03 to 3.43 Å, 2 I at 3.36 to 3.38 Å and 2 O at 3.39 to 3.55 Å. At a charge of +1, it has 2 H at 2.53 to 2.68 Å, 2 I at 2.91 to 2.97 Å and 1 Li at 3.37 Å, and one I atom has moved 1.0 Å away from it.", "From its element at 0 K, whatever else that would form, it costs 1.06 eV less.", "At a charge of 0 the defect can capture an electron from the conduction-band bottom, which frees 3.48 eV. The atoms then move, by 7.7 amu^½ Å in mass-weighted distance, and give 0.97 eV to phonons, so the emission peaks at 2.50 eV. Of that relaxation, 0.26 eV is the correction for the cell's size, mostly for the ions' polarisation beyond it. The motion and its forces are only those within the cell. By the forces that set off that motion, the phonons' mean energy is 36 meV, and so the Huang–Rhys factor is 27. That makes the band 0.44 eV wide at half its height in the cold, and 0.57 eV at 300 K. The two states' parabolas cross 1.6 eV up, which is the classical barrier to capture without light. Any error in HSE06's gap passes into these energies. Stiff modes rule the phonons' mean energy, and far softer ones the atoms' motion, so that Huang–Rhys factor can't be trusted. In our tests in GaN, this method's emission peaks were 0.15 to 0.9 eV too low.", "H₂, I₂ and O₂ are taken as no richer than at 1000 K and 1 bar, and all else is at 0 K. With the Fermi level less than 1.15 eV below the conduction-band bottom its energy is below zero, so it would form until it had pushed the Fermi level back.", "Each charge's spin was chosen at a k-point that splits degenerate levels, and in PBEsol unless another came close there, so a higher one may be the true one. Only its likeliest places were calculated, so a lower one may have been missed. Only the nearest neighbours are listed, so longer bonds may be left out. HSE06 often makes so wide a gap too narrow, by a few tenths of an eV or, in the widest, by over 2 eV, so levels may lie further from one edge or both than is given, and one just inside the true gap may be missed. The edges' error also passes into the formation energies of charged states, and of those with a shallow or localised carrier.", "The remaining notes are on the crystal's structure and ground state.", "The competing phase LiI in space group P6_3mc has its ions in tetrahedra, and isn't the usual form, which is rock salt."], "on_the_method": {"known_error": "This sort of defect wasn't checked systematically, but donors' levels deeper than 0.1 eV were 0.4 eV from measured ones on average, and anion vacancies' 0.6 eV; formation energies were 0.5 eV off for Schottky and Frenkel pairs, nearly all in halides, and a like calculation of neutral oxygen vacancies was 0.8 eV off."}}, "run_times": {"this_property": ["Our DFT code, r²SCAN single point (20 atoms, 24 k-points): 11 s on 4 vCPUs (AMD EPYC).", "Our DFT code, HSE06 single point with band energies (20 atoms, 18 k-points, bands at 2 k-points): 52 s on 16 vCPUs (AMD EPYC).", "Our DFT code, r²SCAN single point with band energies (20 atoms, 64 k-points, bands at 4 k-points): 17 s on 4 vCPUs (AMD EPYC).", "Our DFT code, r²SCAN DFPT Γ-point phonons, permittivity and Born charges with their ground state (20 atoms, 24 k-points, further k-points of its own for the field's response): 28 s on 16 vCPUs (AMD EPYC).", "pydefect, finite-size charge corrections, 14 runs: 2 to 4 s each on 4 vCPUs (Intel Xeon), summing to 34 s.", "Its runs, timed or not, include those on the perfect crystal, and any on an element, but not those behind its hull of competing phases."]}}